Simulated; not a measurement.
{"property": "how strain changes a point defect's energies", "host": "C11b MoSi2", "formula": "MoSi2", "defect": "Fe on a site of Mo", "symbol": "Fe_Mo", "method": "Plane-wave PAW DFT, in a supercell of 108 sites with 6×6×4 k-points, Methfessel–Paxton smearing of 0.2 eV and the defect's own symmetry, at 0 K and without vibrations, dispersion or spin–orbit coupling. It started on that site and was rattled and relaxed, and no other site was searched. PBEsol relaxed the atoms to 0.005 eV/Å without strain, and to 0.01 at each strain of the series. r²SCAN and RPBE each moved the atoms again, without strain. Each method has its own lattice and elastic constants, and its cutoff's middle is 390 eV in PBEsol, 570 eV in r²SCAN and 390 eV in RPBE. Each relaxed cell was searched for lower electronic states of that symmetry. A strained one starts from the unstrained structure and magnetic order, so another form may come lower under strain. Dipoles come from the stress less the perfect supercell's, averaged over the defect's own symmetry.", "known_error": "On about 4×4×4 k-points the main method (PBEsol, or RPBE in Fe, Co and Ni) missed 63 measured volumes of solutes and vacancies in elemental metals by just over 25% of their mean size on average, with every clear sign right, which narrowly fails a mark that was set beforehand. It was worst in iron and for both vacancies that were checked, whose contractions came out about twice the measured ones. No compound was checked. The series' departures from straight lines depend on the k-mesh, and are unsure.", "definitions": "Strain and stress are positive in tension. The conventional cell's a lies along x and its b in the plane of x and y, and tensors are listed as xx, yy, zz, yz, xz and xy. The elastic dipole is minus the formation energy's slope in the strain, with the atoms' chemical potentials fixed. The relaxation volume is that energy's slope in the pressure, where 1 Å³ is 6.24 meV/GPa. It's the crystal's change of volume at a fixed number of sites. An atom's listed neighbours are only its nearest, and may leave out bonds that are over about a tenth longer. Under biaxial strain the crystal is a film on the named plane with a free face, and under uniaxial stress a bar along the named direction with free sides, both by linear elasticity.", "notes": ["In this host the slopes under biaxial strain or uniaxial stress may depend on the k-mesh. In three of eight repeats on a finer k-mesh in non-cubic metals, a single defect's slope under biaxial strain or uniaxial stress moved by 12 to 17%, while its volume held."], "host_crystal": {"space_group": "I4/mmm", "a_b_c_Å": {"PBEsol": [3.19, 3.19, 7.82], "r²SCAN": [3.202, 3.202, 7.818], "RPBE": [3.231, 3.231, 7.904]}, "volume_per_atom_Å3": {"PBEsol": 13.27, "r²SCAN": 13.36, "RPBE": 13.75}, "bulk_modulus_GPa": {"PBEsol": 219, "r²SCAN": 218, "RPBE": 198}, "elastic_constants_in_PBEsol_GPa": {"C11": 416, "C12": 121, "C13": 95, "C33": 523, "C44": 206, "C66": 201}}, "structure_in_PBEsol": {"point_group_within_0.04_Å": "4/mmm", "in_words": "One Fe has 10 Si at 2.56 to 2.61 Å, and lies on a site of Mo, which in the perfect crystal has 10 neighbours at a mean 2.60 Å. The largest moments, in μB, are 1.26 on Fe.", "nearest_atoms_Å": ["Fe 0.00 0.00 0.00", "Si 1.57 -1.57 -1.27", "Si 1.57 -1.57 1.27", "Si -1.57 1.57 -1.27", "Si -1.57 1.57 1.27", "Si -1.57 -1.57 -1.27", "Si -1.57 -1.57 1.27", "Si 1.57 1.57 -1.27", "Si 1.57 1.57 1.27", "Si 0.00 0.00 2.61", "Si 0.00 0.00 -2.61"]}, "change_in_the_cell's_moment_μB": {"PBEsol": 1.6, "r²SCAN": 1.9, "RPBE": 1.8}, "guest's_moment_μB": {"PBEsol": 1.3, "r²SCAN": 1.8, "RPBE": 1.5}, "Bader_charges_and_volumes_in_PBEsol": "Fe -0.09 e and 11.8 Å³; the perfect host's Mo +0.04 e and 14.7 Å³; the perfect host's Si -0.02 e and 12.6 Å³", "elastic_dipole_eV": {"PBEsol": [-4.8, -4.8, -7.5, 0.0, 0.0, 0.0], "r²SCAN": [-4.3, -4.3, -6.0, 0.0, 0.0, 0.0], "RPBE": [-3.8, -3.8, -5.9, 0.0, 0.0, 0.0]}, "relaxation_volume_Å3": {"PBEsol": -4.1, "r²SCAN": -3.5, "RPBE": -3.6}, "slopes_of_the_formation_energy": {"meV_per_%_of_biaxial_strain": {"(0 0 1)": {"PBEsol": 68, "r²SCAN": 64, "RPBE": 55}}, "meV_per_%_of_strain_under_uniaxial_stress": {"[1 0 0]": {"PBEsol": 25, "r²SCAN": 24, "RPBE": 21}}}, "agreement_of_the_methods": "Each of the defect's volumes and slopes has 3 methods. Of the 3 that aren't close to zero, they agree on every sign, and their range is a median 17% of the largest size.", "series_in_PBEsol": {"hydrostatic_pressure": {"volume_change_%": [-1.5, 0.0, 1.5], "pressure_GPa": [3.39, 0.0, -3.16], "defect": {"change_in_formation_energy_meV": [-87, 0, 79], "mean_distance_from_Fe_to_its_10_nearest_Si_Å": [2.556, 2.569, 2.583]}}, "biaxial_strain_on_(0 0 1)": {"strain_%": [-2.0, -1.0, 0.0, 1.0, 2.0], "stress_GPa": [-10.84, -5.22, 0.0, 4.82, 9.27], "volume_change_per_unit_strain": 1.64, "defect": {"change_in_formation_energy_meV": [-180, -79, 0, 57, 92], "mean_distance_from_Fe_to_its_10_nearest_Si_Å": [2.543, 2.556, 2.569, 2.583, 2.597]}}, "uniaxial_stress_along_[1 0 0]": {"strain_%": [-1.0, 0.0, 1.0], "stress_GPa": [-3.78, 0.0, 3.65], "volume_change_per_unit_strain": 0.61, "defect": {"change_in_formation_energy_meV": [-32, 0, 18], "mean_distance_from_Fe_to_its_10_nearest_Si_Å": [2.565, 2.569, 2.574]}}}, "run_times": ["PBEsol relaxation, in the DFT code (108 atoms): 38 s on 32 vCPUs (Intel Xeon).", "PBEsol relaxation and search for lower states of the perfect supercell, in the DFT code (108 atoms): 67 s on 32 vCPUs (AMD EPYC).", "PBEsol relaxation and search for lower states, in the DFT code (108 atoms): 142 s on 32 vCPUs (Intel Xeon).", "PBEsol relaxations and searches for lower states under strain of the perfect supercell, in the DFT code, 3 runs (108 atoms): 133 to 243 s each on 32 vCPUs (AMD EPYC).", "PBEsol relaxations and searches for lower states under strain, in the DFT code, 3 runs (108 atoms): 182 to 603 s each on 32 vCPUs (AMD EPYC, Intel Xeon).", "r²SCAN relaxation and search for lower states of the perfect supercell, in the DFT code (108 atoms): 177 s on 32 vCPUs (AMD EPYC).", "r²SCAN relaxation and search for lower states, in the DFT code (108 atoms): 399 s on 32 vCPUs (Intel Xeon).", "RPBE relaxation and search for lower states of the perfect supercell, in the DFT code (108 atoms): 75 s on 32 vCPUs (AMD EPYC).", "RPBE relaxation and search for lower states, in the DFT code (108 atoms): 456 s on 32 vCPUs (Intel Xeon)."]}